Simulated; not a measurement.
{"subject": "A step of wet etching: the In–As bond of InCl₂(H₂O)–AsH₂, attacked in water by Br₂, as an oxidant, with 3 further water molecules", "context": "The cluster is a free molecule that stands for one site of InAs, with no lattice to hold it. A metal starts with at most four neighbours here, fewer than it has in many solids, and so may react far more easily than its film. Its levels include its uptake of water, which is taken to be fast, so they aren't like for like with a nonmetal's. It can take up only the case's own few waters, which it shares with any second metal, so it may still have too few. The etchant is met in bromine water, and HBr with an oxidant. Clusters and etchants are crossed systematically, so this needn't be a workable etch, and one step's rate isn't a film's etch rate.", "cluster_smiles": "[OH2]->[In:1]([Cl])([Cl])[AsH2:2]", "etchant_smiles": "[Br:3][Br:4]", "numbered_atoms": "1 is the centre, 2 leaves it, and 3 or an atom like it attacks, and parts from 4. Protons on N, O, S and halogens are free to move, so the names are of the starting forms.", "total_charge": 0, "method": {"search": "A learned potential (OrbMol-v2), with a correction for the solvent that we fitted to DFT, searched at random for the complexes, intermediates and saddles, with protons passing directly or by way of the other molecules. It kept only paths on which the named etchant breaks the named bond, though a water may bind the centre too, and which leave the cluster's other bonds whole. So an attack by another of the molecules, on another bond or on a capping group may be faster. Most of that search ran on a quicker network that we taught to copy the potential, which then refined the lowest. A second search tried more of the waters on each metal, and other ways of sharing them and their protons, at the minima and saddles of the likelier paths, and a third did so again at those that then seemed to decide the barrier. DFT converged those that seemed clearly lower, and ωB97M-V chose among them. B3LYP-D4 binds each of a metal's ligands about 10 kJ/mol more weakly than ωB97M-V. That, and its liking for H₃O⁺, were then allowed for in choosing those forms, the paths and the side wells. All structures are closed shells, so no path by way of radicals, or of the solid's own electrons and holes, was searched.", "structures_and_vibrations": "B3LYP-D4 in PySCF, in a C-PCM continuum of water with SMD's radii (but at least 2 Å for metals), then converged the lowest candidates, followed each saddle downhill to both its ends by relaxations in short steps, and gave the vibrations, by differences of its forces. Its basis is def2-SVP on H to F, and def2-TZVP on heavier atoms without the main groups' f functions, with diffuse functions on N, chalcogens and halogens. Every structure, vibration and energy here is from DFT or beyond. ", "energies": "Final energies are single points by PySCF, in the def2-TZVPD basis with density fitting, in SMD's continuum of water at 25 °C, with SMD18's radii for Br and I and at least 2 Å for each metal. Elements past Kr have def2's scalar-relativistic core potentials, and there is no other relativity, no spin–orbit coupling and no counterpoise correction. The second continuum is C-PCM, with 1.2 times the van der Waals radii (1.32 Å for H, and at least 2.4 Å for metals) and no surface tensions. The values in a vacuum are on the same structures. There most ions with two or more negative charges don't bind their last electrons, which only the basis holds in. CCSD(T) is a composite estimate of its basis limit in a vacuum, with ωB97M-V's solvation energy added: Hartree–Fock in quadruple zeta, MP2's correlation extrapolated from triple and quadruple zeta (both by PySCF), and Psi4's DLPNO-CCSD(T) less its local MP2 in triple zeta, with its normal cut-offs, but for a tight one on pairs and looser ones on triples. The bases are jun-cc-pV(n+d)Z for H, B to F and Al to Cl, cc-pwCVnZ for the d block, and aug-cc-pwCVnZ less its highest diffuse shell for the heavier p block, with core potentials from Cu on. The d block's outer cores and the heavier p block's d shells are correlated, and other cores are frozen. On 14 small reactions of ours, the local approximation was 0.014 eV (0.6% of their mean size) from canonical CCSD(T) on average, and at most 0.04 eV (3%), and bound every complex a little too weakly.", "charges_and_bond_orders": "Charges, Wiberg's bond orders (both in intrinsic atomic orbitals) and frontier levels are ωB97M-V's in SMD. Atoms are numbered by their lines in that point's own structure, and angles are in degrees.", "free_energies": "A free energy adds to each method's energy the zero-point and thermal terms of a rigid rotor and harmonic oscillator, with Grimme's free-rotor entropy for soft modes, at 1 mol/L. Each state is the lowest arrangement that was found for it, with no symmetry number or entropy of conformers, so values are for one bond. Changes of conformer and of hydrogen bonds, the moves of protons away from an intermediate's centre or within the reactants' and products' complexes, and a metal's uptake of water are all taken to be fast.", "barriers_and_rates": "The barrier is the largest rise in free energy along the path, from the separate reactants, their complex, or any intermediate that is reached before that rise's top. B3LYP-D4, with estimated thermal terms, judges which minima off the path are so reached. But where such a minimum seemed deep enough to raise the barrier, and its way in lay within about 30 kJ/mol of that top, ωB97M-V at 25 °C settles it for all methods. Every method's barrier is along the path that is lowest by ωB97M-V, which needn't be its own lowest. Rates are Eyring's, with no tunnelling or recrossing. The continuum is that of pure water at 25 °C at every temperature, which is a rough stand-in for a hot or concentrated bath, and its own entropy is counted in the energy. Bringing molecules together costs a gas's entropy here, so a barrier from the separate reactants probably grows too fast with temperature, by roughly 15 kJ/mol in 100 K, and these rates give no reliable activation energy."}, "known_errors": "These calculations missed their check against measurements, in every method. On 31 measured rates of molecules in water, ωB97M-V's barriers are 13 kJ/mol (17%) off on average, which is over a hundredfold in rate. It orders 49 of 53 clearly different pairs of molecules' rates rightly, but its differences are about as far off as the measured ones are large. Against 19 etch rates of Si, Ge and their compounds, each taken as one site's barrier, it's 27 kJ/mol (30%) off, and orders only 16 of 21 clear pairs rightly, so it doesn't predict selectivities. Its 22 activation energies are 30 kJ/mol (51%) too low on average. No molecule tested an oxidation, fluoride's attack on Si, or any bond of Si or Ge but Si–O, and nothing tested HfO₂, ZrO₂, a low-k film or any III–V compound but AlN. For metals, ωB97M-V's barriers are 15 kJ/mol (29%) too low on average for eight exchanges on dissolved Al and Ga. Against nine etch rates of metals' oxides they are 44 (54%) too low, and order only 8 of 14 clear pairs rightly. The products' complex is the lowest oxidised form that was found, which may lie further steps beyond the last saddle. In our own tests, three new searches in place of the one, with an earlier and less thorough way of following them up, moved 102 barriers by 4 kJ/mol (6%) on average, 13 of them by over 10, and by at most 26. Converging and vibrating the structures again in a triple-zeta basis on every atom moved 21 smaller cases' barriers by 1.2 kJ/mol (1.4%) on average, and by at most 4. The forces leave out the grid's response. Adding it, on a finer grid, moved 34 structures' free energies by 0.3 kJ/mol on average (0.4% of a typical barrier), and by at most 3.", "separate_reactants": {"about": "The zero of every level is the cluster alone at 1 mol/L, and the etchant together with its waters at 1 mol/L, each in the continuum. Its metal has taken up no more water there, so the other levels include any that it then binds.", "cluster": {"centre": "In2", "centre's_charge": 1.06, "centre's_neighbours": [{"atoms": "In2–As5", "group": "AsH₂, which leaves", "length_ang": 2.589, "bond_order": 0.97, "charge": -0.1}, {"atoms": "In2–O1", "group": "OH₂", "length_ang": 2.302, "bond_order": 0.25, "charge": -0.72, "hydrogen_bonds_accepted": 0, "angle_from_the_leaving_atom": 106}, {"atoms": "In2–Cl3", "group": "Cl", "length_ang": 2.446, "bond_order": 0.67, "charge": -0.55, "hydrogen_bonds_accepted": 0, "angle_from_the_leaving_atom": 126}, {"atoms": "In2–Cl4", "group": "Cl", "length_ang": 2.449, "bond_order": 0.67, "charge": -0.55, "hydrogen_bonds_accepted": 0, "angle_from_the_leaving_atom": 123}], "highest_filled_eV": -9.009, "lowest_empty_eV": 0.092}, "etchant_with_its_waters": {"molecules": "Br₂ + 3 H₂O", "highest_filled_eV": -10.141}}, "mechanism": "oxidation in one step", "lowest_path_found": [{"point": "the reactants' complex", "molecules": "AsInH₄OCl₂ + Br₂ + 3 H₂O", "free_energy_at_25_C_kJ_per_mol": {"ωB97M-V": 15.7, "PBE0-D3(BJ)": 8.2, "r²SCAN-D4": 7.8, "LC-ωPBE-D3(BJ)": 12.3, "ωB97M-V in C-PCM": 17.4}, "energy_without_thermal_terms_by_ωB97M-V_kJ_per_mol": -50.5, "centre": "In2", "centre's_charge": 1.0, "centre's_neighbours": [{"atoms": "In2–As5", "group": "AsH₂, which leaves", "length_ang": 2.593, "bond_order": 0.96, "charge": -0.09}, {"atoms": "In2–O1", "group": "OH₂", "length_ang": 2.245, "bond_order": 0.29, "charge": -0.74, "hydrogen_bonds_accepted": 0, "angle_from_the_leaving_atom": 108}, {"atoms": "In2–Cl3", "group": "Cl", "length_ang": 2.443, "bond_order": 0.69, "charge": -0.53, "hydrogen_bonds_accepted": 0, "angle_from_the_leaving_atom": 124}, {"atoms": "In2–Cl4", "group": "Cl", "length_ang": 2.475, "bond_order": 0.62, "charge": -0.54, "hydrogen_bonds_accepted": 1, "angle_from_the_leaving_atom": 123}], "imaginary_modes_counted_as_real_per_cm": ["51i"]}, {"point": "held point 1", "what": "No lower saddle was found for this part, in which In2–Br7 forms, As5–Br6 forms, In2–As5 breaks and Br6–Br7 breaks. In its place this is the structure relaxed with As5–Br6 held apart, from which DFT falls to the bonded side when it's let go.", "force_left_on_that_bond_eV_per_ang": 0.11, "free_energy_at_25_C_kJ_per_mol": {"ωB97M-V": 14.9, "PBE0-D3(BJ)": 8.8, "r²SCAN-D4": 13.0, "LC-ωPBE-D3(BJ)": 10.2, "ωB97M-V in C-PCM": 13.0}, "energy_without_thermal_terms_by_ωB97M-V_kJ_per_mol": -41.6, "note": "By ωB97M-V, with the thermal terms, it lies under a neighbouring minimum, and so is no barrier from that side.", "centre": "In2", "centre's_charge": 1.02, "centre's_neighbours": [{"atoms": "In2–As5", "group": "AsH₂, which leaves", "length_ang": 2.596, "bond_order": 0.94, "charge": -0.09}, {"atoms": "In2–O1", "group": "OH₂", "length_ang": 2.218, "bond_order": 0.32, "charge": -0.76, "hydrogen_bonds_accepted": 0, "angle_from_the_leaving_atom": 111}, {"atoms": "In2–Cl3", "group": "Cl", "length_ang": 2.475, "bond_order": 0.62, "charge": -0.54, "hydrogen_bonds_accepted": 1, "angle_from_the_leaving_atom": 120}, {"atoms": "In2–Cl4", "group": "Cl", "length_ang": 2.44, "bond_order": 0.69, "charge": -0.53, "hydrogen_bonds_accepted": 0, "angle_from_the_leaving_atom": 124}], "other_changing_bonds": [{"atoms": "As5–Br6", "length_ang": 3.986, "bond_order": 0}]}, {"point": "the products' complex", "molecules": "InH₆O₃BrCl₂ + AsH₂Br + H₂O", "free_energy_at_25_C_kJ_per_mol": {"ωB97M-V": -193.9, "PBE0-D3(BJ)": -175.4, "r²SCAN-D4": -187.5, "LC-ωPBE-D3(BJ)": -196.2, "ωB97M-V in C-PCM": -200.3}, "energy_without_thermal_terms_by_ωB97M-V_kJ_per_mol": -270.9, "centre": "In2", "centre's_charge": 1.18, "centre's_neighbours": [{"atoms": "In2–As5", "group": "AsH₂(Br), which leaves", "length_ang": 4.43, "bond_order": 0, "charge": 0.34}, {"atoms": "In2–O1", "group": "OH₂", "length_ang": 2.335, "bond_order": 0.23, "charge": -0.72, "hydrogen_bonds_accepted": 0}, {"atoms": "In2–Cl3", "group": "Cl", "length_ang": 2.464, "bond_order": 0.64, "charge": -0.56, "hydrogen_bonds_accepted": 0}, {"atoms": "In2–Cl4", "group": "Cl", "length_ang": 2.469, "bond_order": 0.64, "charge": -0.56, "hydrogen_bonds_accepted": 0}, {"atoms": "In2–Br6", "group": "Br", "length_ang": 2.643, "bond_order": 0.63, "charge": -0.46, "hydrogen_bonds_accepted": 0}, {"atoms": "In2–O8", "group": "OH₂", "length_ang": 2.287, "bond_order": 0.26, "charge": -0.73, "hydrogen_bonds_accepted": 0}, {"atoms": "In2–O10", "group": "OH₂", "length_ang": 2.288, "bond_order": 0.26, "charge": -0.73, "hydrogen_bonds_accepted": 0}]}], "barrier": {"at_25_C_kJ_per_mol": {"ωB97M-V": 15.7, "PBE0-D3(BJ)": 8.8, "r²SCAN-D4": 13.0, "LC-ωPBE-D3(BJ)": 12.3, "ωB97M-V in C-PCM": 17.4}, "range_over_the_methods_kJ_per_mol": 8.6, "that_range_as_percent_of_ωB97M-V's_barrier": 55, "by_ωB97M-V_it_runs": "from the separate reactants to the reactants' complex", "its_parts_by_ωB97M-V_kJ_per_mol": {"energy_in_a_vacuum": -118.2, "the_continuum": 67.7, "zero_point_energy": 7.9, "thermal_enthalpy": 0.3, "minus_T_times_entropy": 58.1}, "the_same_rise_by_the_structures'_B3LYP-D4_kJ_per_mol": 10.6}, "rates": [{"celsius": 25, "barrier_by_ωB97M-V_kJ_per_mol": 15.7, "log10_of_the_rate_per_second_with_1_mol_per_L_of_etchant": {"ωB97M-V": 10.0, "PBE0-D3(BJ)": 11.3, "r²SCAN-D4": 10.5, "LC-ωPBE-D3(BJ)": 10.6, "ωB97M-V in C-PCM": 9.8}}, {"celsius": 80, "barrier_by_ωB97M-V_kJ_per_mol": 27.1, "log10_of_the_rate_per_second_with_1_mol_per_L_of_etchant": {"ωB97M-V": 8.9, "PBE0-D3(BJ)": 10.0, "r²SCAN-D4": 9.4, "LC-ωPBE-D3(BJ)": 9.4, "ωB97M-V in C-PCM": 8.6}}], "another_path": {"mechanism": "oxidation in several steps", "points": ["the reactants' complex", {"point": "held point 2", "what": "No lower saddle was found for this part, in which As5–Br6 forms and Br6–Br7 breaks. In its place this is the structure relaxed with As5–Br6 held apart, from which DFT falls to the bonded side when it's let go.", "force_left_on_that_bond_eV_per_ang": 0.11, "free_energy_at_25_C_kJ_per_mol": {"ωB97M-V": 15.8, "PBE0-D3(BJ)": 10.1, "r²SCAN-D4": 14.1, "LC-ωPBE-D3(BJ)": 12.2, "ωB97M-V in C-PCM": 15.1}, "energy_without_thermal_terms_by_ωB97M-V_kJ_per_mol": -44.5, "centre": "In2", "centre's_charge": 1.01, "centre's_neighbours": [{"atoms": "In2–As5", "group": "AsH₂, which leaves", "length_ang": 2.592, "bond_order": 0.96, "charge": -0.07}, {"atoms": "In2–O1", "group": "OH₂", "length_ang": 2.224, "bond_order": 0.32, "charge": -0.76, "hydrogen_bonds_accepted": 0, "angle_from_the_leaving_atom": 108}, {"atoms": "In2–Cl3", "group": "Cl", "length_ang": 2.436, "bond_order": 0.69, "charge": -0.53, "hydrogen_bonds_accepted": 0, "angle_from_the_leaving_atom": 129}, {"atoms": "In2–Cl4", "group": "Cl", "length_ang": 2.498, "bond_order": 0.59, "charge": -0.54, "hydrogen_bonds_accepted": 2, "angle_from_the_leaving_atom": 118}], "other_changing_bonds": [{"atoms": "As5–Br6", "length_ang": 3.986, "bond_order": 0}]}, {"point": "intermediate 1", "what": "an intermediate with the bond whole, and no new group other than water on the metal, after the oxidant has split", "molecules": "AsInH₈O₃BrCl₂⁺ + Br⁻ + H₂O", "free_energy_at_25_C_kJ_per_mol": {"ωB97M-V": -161.8, "PBE0-D3(BJ)": -154.0, "r²SCAN-D4": -159.8, "LC-ωPBE-D3(BJ)": -176.9, "ωB97M-V in C-PCM": -153.1}, "energy_without_thermal_terms_by_ωB97M-V_kJ_per_mol": -241.4, "centre": "In2", "centre's_charge": 1.23, "centre's_neighbours": [{"atoms": "In2–As5", "group": "AsH₂(Br), which leaves", "length_ang": 2.879, "bond_order": 0.41, "charge": 0.46}, {"atoms": "In2–O1", "group": "OH₂", "length_ang": 2.273, "bond_order": 0.27, "charge": -0.72, "hydrogen_bonds_accepted": 0, "angle_from_the_leaving_atom": 90}, {"atoms": "In2–Cl3", "group": "Cl", "length_ang": 2.45, "bond_order": 0.67, "charge": -0.54, "hydrogen_bonds_accepted": 0, "angle_from_the_leaving_atom": 96}, {"atoms": "In2–Cl4", "group": "Cl", "length_ang": 2.458, "bond_order": 0.66, "charge": -0.54, "hydrogen_bonds_accepted": 0, "angle_from_the_leaving_atom": 92}, {"atoms": "In2–O9", "group": "OH₂", "length_ang": 2.222, "bond_order": 0.31, "charge": -0.74, "hydrogen_bonds_accepted": 0, "angle_from_the_leaving_atom": 166}, {"atoms": "In2–O10", "group": "OH₂", "length_ang": 2.284, "bond_order": 0.27, "charge": -0.72, "hydrogen_bonds_accepted": 0, "angle_from_the_leaving_atom": 82}]}, {"point": "held point 3", "what": "No lower saddle was found for this part, in which As5–Br6 forms and In2–As5 breaks. In its place this is the structure relaxed with As5–Br6 held apart, from which DFT falls to the bonded side when it's let go.", "force_left_on_that_bond_eV_per_ang": 0.01, "free_energy_at_25_C_kJ_per_mol": {"ωB97M-V": -159.9, "PBE0-D3(BJ)": -148.1, "r²SCAN-D4": -154.5, "LC-ωPBE-D3(BJ)": -172.3, "ωB97M-V in C-PCM": -148.2}, "energy_without_thermal_terms_by_ωB97M-V_kJ_per_mol": -243.9, "centre": "In2", "centre's_charge": 1.25, "centre's_neighbours": [{"atoms": "In2–As5", "group": "AsH₂(Br), which leaves", "length_ang": 3.024, "bond_order": 0.31, "charge": 0.43}, {"atoms": "In2–O1", "group": "OH₂", "length_ang": 2.25, "bond_order": 0.29, "charge": -0.73, "hydrogen_bonds_accepted": 0, "angle_from_the_leaving_atom": 78}, {"atoms": "In2–Cl3", "group": "Cl", "length_ang": 2.429, "bond_order": 0.7, "charge": -0.53, "hydrogen_bonds_accepted": 0, "angle_from_the_leaving_atom": 170}, {"atoms": "In2–Cl4", "group": "Cl", "length_ang": 2.435, "bond_order": 0.69, "charge": -0.53, "hydrogen_bonds_accepted": 0, "angle_from_the_leaving_atom": 87}, {"atoms": "In2–O8", "group": "OH₂", "length_ang": 2.266, "bond_order": 0.28, "charge": -0.72, "hydrogen_bonds_accepted": 0, "angle_from_the_leaving_atom": 80}, {"atoms": "In2–O10", "group": "OH₂", "length_ang": 2.256, "bond_order": 0.29, "charge": -0.72, "hydrogen_bonds_accepted": 0, "angle_from_the_leaving_atom": 83}], "other_changing_bonds": [{"atoms": "As5–Br6", "length_ang": 3.99, "bond_order": 0}]}, "the products' complex"], "barrier_at_25_C_kJ_per_mol": {"ωB97M-V": 15.8, "PBE0-D3(BJ)": 10.1, "r²SCAN-D4": 14.1, "LC-ωPBE-D3(BJ)": 12.3, "ωB97M-V in C-PCM": 17.4}}, "other_minima": [{"point": "intermediate 2", "what": "an intermediate with the bond whole, and no new group other than water on the metal, after the oxidant has split", "molecules": "AsInH₈O₃Br₂Cl₂ + H₂O", "free_energy_at_25_C_kJ_per_mol": {"ωB97M-V": -161.4, "PBE0-D3(BJ)": -155.6, "r²SCAN-D4": -163.5, "LC-ωPBE-D3(BJ)": -173.7, "ωB97M-V in C-PCM": -164.6}, "energy_without_thermal_terms_by_ωB97M-V_kJ_per_mol": -244.0, "centre": "In2", "centre's_charge": 1.21, "centre's_neighbours": [{"atoms": "In2–As5", "group": "AsH₂(Br)(Br), which leaves", "length_ang": 2.891, "bond_order": 0.41, "charge": 0.42}, {"atoms": "In2–O1", "group": "OH₂", "length_ang": 2.255, "bond_order": 0.29, "charge": -0.73, "hydrogen_bonds_accepted": 0, "angle_from_the_leaving_atom": 164}, {"atoms": "In2–Cl3", "group": "Cl", "length_ang": 2.44, "bond_order": 0.68, "charge": -0.53, "hydrogen_bonds_accepted": 0, "angle_from_the_leaving_atom": 95}, {"atoms": "In2–Cl4", "group": "Cl", "length_ang": 2.446, "bond_order": 0.68, "charge": -0.53, "hydrogen_bonds_accepted": 0, "angle_from_the_leaving_atom": 97}, {"atoms": "In2–O8", "group": "OH₂", "length_ang": 2.277, "bond_order": 0.28, "charge": -0.73, "hydrogen_bonds_accepted": 0, "angle_from_the_leaving_atom": 84}, {"atoms": "In2–O9", "group": "OH₂", "length_ang": 2.303, "bond_order": 0.26, "charge": -0.72, "hydrogen_bonds_accepted": 0, "angle_from_the_leaving_atom": 84}]}, {"point": "intermediate 3", "what": "an intermediate with the bond whole, and a new group other than water on the metal", "molecules": "AsInH₄OBr₂Cl₂ + 3 H₂O", "free_energy_at_25_C_kJ_per_mol": {"ωB97M-V": 35.9, "PBE0-D3(BJ)": 11.0, "r²SCAN-D4": 3.0, "LC-ωPBE-D3(BJ)": 36.0, "ωB97M-V in C-PCM": 33.4}, "energy_without_thermal_terms_by_ωB97M-V_kJ_per_mol": -25.3, "centre": "In2", "centre's_charge": 0.98, "centre's_neighbours": [{"atoms": "In2–As5", "group": "AsH₂, which leaves", "length_ang": 2.625, "bond_order": 0.85, "charge": -0.04}, {"atoms": "In2–O1", "group": "OH₂", "length_ang": 2.202, "bond_order": 0.33, "charge": -0.76, "hydrogen_bonds_accepted": 0, "angle_from_the_leaving_atom": 99}, {"atoms": "In2–Cl3", "group": "Cl", "length_ang": 2.452, "bond_order": 0.64, "charge": -0.52, "hydrogen_bonds_accepted": 1, "angle_from_the_leaving_atom": 119}, {"atoms": "In2–Cl4", "group": "Cl", "length_ang": 2.417, "bond_order": 0.71, "charge": -0.51, "hydrogen_bonds_accepted": 0, "angle_from_the_leaving_atom": 129}, {"atoms": "In2–Br6", "group": "Br(Br)", "length_ang": 3.174, "bond_order": 0.18, "charge": 0.06, "hydrogen_bonds_accepted": 0, "angle_from_the_leaving_atom": 68}], "imaginary_modes_counted_as_real_per_cm": ["20i"]}], "ways_into_side_wells": [{"from": "intermediate 1", "to": "intermediate 2", "point": "saddle 1", "what": "Between the two ends of its descents, As5–Br7 forms.", "unstable_mode_per_cm": "32, which isn't imaginary", "that_mode_mostly_changes": ["As5–Br7"], "free_energy_at_25_C_kJ_per_mol": {"ωB97M-V": -155.4, "PBE0-D3(BJ)": -144.4, "r²SCAN-D4": -151.3, "LC-ωPBE-D3(BJ)": -167.7, "ωB97M-V in C-PCM": -150.3}, "energy_without_thermal_terms_by_ωB97M-V_kJ_per_mol": -240.4, "centre": "In2", "centre's_charge": 1.23, "centre's_neighbours": [{"atoms": "In2–As5", "group": "AsH₂(Br), which leaves", "length_ang": 2.911, "bond_order": 0.39, "charge": 0.45}, {"atoms": "In2–O1", "group": "OH₂", "length_ang": 2.246, "bond_order": 0.29, "charge": -0.73, "hydrogen_bonds_accepted": 0, "angle_from_the_leaving_atom": 161}, {"atoms": "In2–Cl3", "group": "Cl", "length_ang": 2.446, "bond_order": 0.68, "charge": -0.53, "hydrogen_bonds_accepted": 0, "angle_from_the_leaving_atom": 96}, {"atoms": "In2–Cl4", "group": "Cl", "length_ang": 2.451, "bond_order": 0.67, "charge": -0.54, "hydrogen_bonds_accepted": 0, "angle_from_the_leaving_atom": 96}, {"atoms": "In2–O8", "group": "OH₂", "length_ang": 2.268, "bond_order": 0.28, "charge": -0.74, "hydrogen_bonds_accepted": 0, "angle_from_the_leaving_atom": 81}, {"atoms": "In2–O9", "group": "OH₂", "length_ang": 2.287, "bond_order": 0.26, "charge": -0.72, "hydrogen_bonds_accepted": 0, "angle_from_the_leaving_atom": 81}], "other_changing_bonds": [{"atoms": "As5–Br7", "length_ang": 3.892, "bond_order": 0}]}, {"from": "the reactants' complex", "to": "intermediate 3", "point": "held point 4", "what": "No lower saddle was found for this part, in which In2–Br6 forms. In its place this is the structure relaxed with As5–Br6 held apart, from which DFT falls to this part's other end when it's let go. But that descent doesn't close the held bond, and stops with those atoms still 3.26 Å apart.", "force_left_on_that_bond_eV_per_ang": 0.14, "free_energy_at_25_C_kJ_per_mol": {"ωB97M-V": 13.2, "PBE0-D3(BJ)": 8.7, "r²SCAN-D4": 12.3, "LC-ωPBE-D3(BJ)": 9.1, "ωB97M-V in C-PCM": 8.2}, "energy_without_thermal_terms_by_ωB97M-V_kJ_per_mol": -44.7, "note": "By ωB97M-V, with the thermal terms, it lies under a neighbouring minimum, and so is no barrier from that side.", "centre": "In2", "centre's_charge": 0.98, "centre's_neighbours": [{"atoms": "In2–As5", "group": "AsH₂, which leaves", "length_ang": 2.595, "bond_order": 0.96, "charge": -0.07}, {"atoms": "In2–O1", "group": "OH₂", "length_ang": 2.218, "bond_order": 0.33, "charge": -0.76, "hydrogen_bonds_accepted": 0, "angle_from_the_leaving_atom": 110}, {"atoms": "In2–Cl3", "group": "Cl", "length_ang": 2.499, "bond_order": 0.59, "charge": -0.54, "hydrogen_bonds_accepted": 2, "angle_from_the_leaving_atom": 116}, {"atoms": "In2–Cl4", "group": "Cl", "length_ang": 2.433, "bond_order": 0.69, "charge": -0.53, "hydrogen_bonds_accepted": 0, "angle_from_the_leaving_atom": 129}], "other_changing_bonds": [{"atoms": "As5–Br6", "length_ang": 3.985, "bond_order": 0}]}], "net_reaction": {"about": "That bond's reaction with the neutral reagent, between separate molecules in the continuum with no explicit water, each at 1 mol/L but for water, which is pure. The path's own products may differ from these, as by taking up water. Against eight measured equilibria, ωB97M-V's net reactions are 28 kJ/mol (109%) too favourable for the four in which HF replaces a borate's OH, and 6 (47%) off on average for the rest.", "smiles": "BrBr + [OH2]->[In]([Cl])([Cl])[AsH2] >> [AsH2]Br + [OH2]->[In]([Cl])([Cl])[Br]", "free_energy_at_25_C_kJ_per_mol": {"ωB97M-V": -188.9, "PBE0-D3(BJ)": -181.8, "r²SCAN-D4": -185.4, "LC-ωPBE-D3(BJ)": -194.2, "CCSD(T)": -187.8, "ωB97M-V in C-PCM": -179.5}, "energy_without_thermal_terms_by_ωB97M-V_kJ_per_mol": -188.9}, "other_saddles_or_held_points": {"about": "These are the structures' own B3LYP-D4 energies, with no thermal terms, above the reactants' complex. None is on the paths above.", "list": [{"between": ["the products' complex", "an intermediate with the bond whole, and a new group other than water on the metal, after the oxidant has split"], "is_a_saddle": true, "energy_kJ_per_mol": -176.9, "changing_bonds_ang": ["In–As 3.29"]}, {"between": ["the products' complex", "intermediate 2"], "is_a_saddle": true, "energy_kJ_per_mol": -154.0, "changing_bonds_ang": ["In–As 2.73", "In–Br 3.35", "As–Br 3.04"]}, {"between": ["intermediate 2", "an intermediate with the bond whole, and a new group other than water on the metal, after the oxidant has split"], "is_a_saddle": true, "energy_kJ_per_mol": -149.4, "changing_bonds_ang": ["In–Br 3.48", "As–Br 3.02"]}, {"between": ["intermediate 1", "an intermediate with the bond whole, and a new group other than water on the metal, after the oxidant has split"], "is_a_saddle": true, "energy_kJ_per_mol": -132.2, "changing_bonds_ang": ["In–Br 3.68"]}]}, "starts_in_the_search": 8016, "doubts": ["Some of these results are doubtful; see the notes after them."], "series": ["InCl₂(H₂O) bound to an element of group V, in which what changes is the group that leaves", "InCl₂(H₂O)–AsH₂ with each etchant"], "structures_ang": {"the separate cluster": ["O -0.524 0.337 1.887", "In -0.315 -0.318 -0.310", "Cl -2.644 0.246 -0.800", "Cl -0.391 -2.733 0.087", "As 1.775 0.906 -1.223", "H 0.308 0.276 2.389", "H -1.181 -0.153 2.412", "H 0.927 1.670 -2.238", "H 2.046 -0.232 -2.205"], "the reactants' complex": ["O 0.645 -0.682 0.307", "In -1.254 0.090 1.221", "Cl -1.383 -1.615 2.965", "Cl -2.808 -0.783 -0.496", "As -0.948 2.619 1.703", "Br 4.684 0.552 2.922", "Br 2.756 -0.055 1.671", "O 1.028 0.566 -1.952", "O -1.426 1.783 -2.076", "O 0.653 -3.304 -0.025", "H 0.816 -0.249 -0.594", "H 0.655 -1.678 0.172", "H -2.153 2.968 0.831", "H 0.020 2.735 0.527", "H 0.158 1.020 -2.088", "H 1.134 -0.021 -2.717", "H -1.375 2.378 -1.308", "H -1.993 1.053 -1.763", "H -0.263 -3.627 -0.042", "H 1.052 -3.746 0.742"], "held point 1": ["O -1.295 1.134 0.653", "In 0.717 0.711 -0.177", "Cl -0.003 0.918 -2.536", "Cl 1.728 2.878 0.310", "As 1.637 -1.547 0.715", "Br 4.577 -0.625 -1.813", "Br 6.264 -0.121 -3.384", "O -1.687 -1.843 -1.942", "O -1.021 2.238 3.083", "O -2.428 -1.268 0.636", "H -1.776 0.256 0.729", "H -1.246 1.530 1.568", "H 1.239 -2.266 -0.570", "H 3.062 -1.264 0.209", "H -2.447 -1.936 -2.538", "H -1.228 -1.036 -2.249", "H -0.236 2.808 3.038", "H -1.744 2.837 3.332", "H -2.178 -1.538 -0.284", "H -1.935 -1.867 1.218"], "the products' complex": ["O -0.389 -0.386 2.870", "In 1.330 -0.065 1.323", "Cl 2.061 1.856 2.682", "Cl 2.629 -1.875 2.388", "As 0.595 0.556 -3.002", "Br 2.831 0.306 -0.822", "Br -0.933 1.114 -4.898", "O 0.150 -1.675 0.207", "O -2.001 -0.367 -0.790", "O -0.263 1.316 0.436", "H -2.899 -0.516 -0.453", "H -0.880 -1.210 2.712", "H 0.587 1.996 -2.505", "H 1.834 0.794 -3.859", "H -0.092 -2.432 0.765", "H -0.696 -1.338 -0.185", "H -2.082 -0.319 -1.756", "H -0.098 -0.434 3.796", "H -0.696 1.855 1.118", "H -0.990 0.826 -0.027"], "held point 2": ["O -0.517 0.771 1.841", "In 0.979 -0.310 0.601", "Cl 2.949 0.382 1.857", "Cl 0.998 1.283 -1.323", "As 0.083 -2.705 0.176", "Br 3.406 -2.897 -2.017", "Br 5.452 -3.060 -3.178", "O -0.163 3.343 1.105", "O -2.042 0.080 -1.797", "O -2.830 -0.041 0.829", "H -0.451 1.753 1.692", "H -1.429 0.493 1.521", "H 0.936 -2.887 -1.090", "H 1.145 -3.335 1.074", "H 0.304 3.122 0.279", "H 0.486 3.837 1.631", "H -1.163 0.505 -1.783", "H -2.593 0.672 -2.333", "H -2.599 -0.029 -0.134", "H -2.951 -0.978 1.046"], "intermediate 1": ["O -1.107 0.959 0.518", "In 0.106 -0.921 0.921", "Cl -1.211 -1.179 2.971", "Cl 1.505 -2.939 1.025", "As 2.183 0.682 2.106", "Br -0.316 2.270 -2.347", "Br 1.806 3.037 2.122", "O -2.166 -0.479 -2.527", "O -1.411 -1.845 -0.414", "O 1.176 -0.334 -1.009", "H -0.873 1.465 -0.302", "H -1.105 1.604 1.245", "H 3.548 0.703 1.460", "H 2.594 0.533 3.551", "H -1.688 0.382 -2.555", "H -3.106 -0.242 -2.469", "H -1.160 -2.721 -0.751", "H -1.695 -1.305 -1.220", "H 2.116 -0.135 -0.860", "H 0.806 0.465 -1.465"], "held point 3": ["O 0.810 1.274 0.624", "In 1.294 -0.413 -0.785", "Cl 3.683 -0.005 -0.617", "Cl 1.181 -2.318 -2.296", "As -1.727 -0.508 -0.683", "Br -1.021 3.397 -1.093", "Br -2.575 -2.704 -0.199", "O 0.806 1.078 -2.420", "O -0.431 -0.144 2.596", "O 1.133 -1.699 1.062", "H 0.230 1.962 0.204", "H 0.309 0.932 1.407", "H -2.537 0.208 0.376", "H -2.644 -0.230 -1.856", "H 1.581 1.463 -2.865", "H 0.253 1.848 -2.113", "H -1.393 -0.225 2.498", "H -0.269 -0.032 3.546", "H 0.803 -2.597 0.892", "H 0.513 -1.287 1.722"], "intermediate 2": ["O 0.609 2.240 0.548", "In 0.718 0.013 0.885", "Cl 0.766 0.258 3.312", "Cl 3.106 -0.208 0.406", "As 0.132 -2.817 0.945", "Br 1.898 -3.668 2.458", "Br -2.156 -2.334 -0.915", "O 0.298 -0.183 -1.344", "O -1.570 0.262 0.961", "O -0.152 2.410 -2.033", "H 1.424 2.725 0.760", "H 0.377 2.465 -0.392", "H -0.973 -3.502 1.699", "H 0.441 -3.823 -0.128", "H -0.468 -0.778 -1.511", "H 0.063 0.697 -1.737", "H -2.013 -0.427 0.411", "H -1.857 1.116 0.592", "H -1.052 2.729 -2.209", "H 0.409 2.826 -2.707"], "intermediate 3": ["O -0.824 1.162 1.127", "In 1.068 0.662 0.116", "Cl 0.208 0.424 -2.168", "Cl 2.040 2.872 0.249", "As 1.708 -1.503 1.454", "Br 3.886 -0.511 -0.753", "Br 5.643 0.084 -2.406", "O -1.266 -2.269 -0.926", "O -2.269 2.808 -0.409", "O -2.132 -1.121 1.406", "H -1.387 1.789 0.591", "H -1.364 0.325 1.270", "H 2.046 -2.485 0.347", "H 3.138 -1.246 1.898", "H -1.983 -2.613 -1.482", "H -0.884 -1.533 -1.441", "H -1.998 2.626 -1.324", "H -2.047 3.743 -0.270", "H -1.846 -1.594 0.585", "H -1.738 -1.622 2.136"], "saddle 1": ["O 0.360 2.261 0.505", "In 0.714 0.083 0.926", "Cl 0.908 0.411 3.342", "Cl 3.091 0.004 0.336", "As 0.352 -2.804 1.021", "Br 1.990 -3.903 2.377", "Br -2.667 -1.853 -1.244", "O 0.212 -0.267 -1.259", "O -1.559 0.022 1.175", "O 0.073 2.309 -2.170", "H 1.047 2.861 0.841", "H 0.279 2.438 -0.471", "H -0.863 -3.466 1.624", "H 0.518 -3.662 -0.209", "H -0.647 -0.744 -1.382", "H 0.122 0.595 -1.736", "H -2.012 -0.513 0.470", "H -1.956 0.908 1.130", "H -0.749 2.667 -2.543", "H 0.786 2.654 -2.731"], "held point 4": ["O -0.921 1.141 1.295", "In 0.983 0.476 0.371", "Cl 0.175 0.410 -1.992", "Cl 2.099 2.636 0.457", "As 1.708 -1.794 1.399", "Br 4.358 -0.489 -1.277", "Br 5.775 0.672 -2.757", "O -1.547 -2.166 -0.878", "O -2.046 2.615 -0.665", "O -2.358 -1.072 1.502", "H -1.410 1.746 0.672", "H -1.505 0.332 1.425", "H 2.632 -2.129 0.220", "H 2.837 -1.152 2.202", "H -2.281 -2.391 -1.471", "H -1.072 -1.444 -1.334", "H -1.520 2.219 -1.383", "H -1.793 3.552 -0.663", "H -2.095 -1.527 0.663", "H -2.020 -1.637 2.214"]}, "notes_on_the_results": {"doubts": ["For saddle 1: the surface is so flat that the vibrations don't confirm it as a saddle.", "The highest point of the climb is the reactants' complex, and no saddle, so the barrier is only a rough one."]}, "run_times": ["search by a learned potential (OrbMol-v2) plus a model of solvation, 5 runs (11 to 20 atoms): 99 to 1,802 s each on 16 vCPUs (AMD EPYC, Intel Xeon).", "convergence of saddles, with the descents to their ends, by B3LYP-D4 in C-PCM water, in PySCF, 12 runs (20 atoms): 165 to 4,960 s each on 16 vCPUs (AMD EPYC, Intel Xeon).", "relaxation of the lowest candidates by B3LYP-D4 in C-PCM water, in PySCF, 10 runs (20 atoms): 57 to 949 s each on 16 vCPUs (AMD EPYC, Intel Xeon).", "vibrations by B3LYP-D4 in C-PCM water, in PySCF, 11 runs (20 atoms): 826 to 1,493 s each on 16 vCPUs (AMD EPYC, Intel Xeon).", "def2-TZVPD single points in PySCF, in four functionals in SMD water, and in ωB97M-V also in C-PCM and a vacuum, 17 runs (20 atoms): 352 to 792 s each on 8 vCPUs (AMD EPYC, Intel Xeon).", "search by a learned potential (OrbMol-v2) plus a model of solvation, 4 runs (2 to 9 atoms): 14 to 188 s each on 4 vCPUs (AMD EPYC).", "relaxation of the lowest candidates by B3LYP-D4 in C-PCM water, in PySCF, 5 runs (2 to 11 atoms): 15 to 268 s each on 4 vCPUs (AMD EPYC).", "vibrations by B3LYP-D4 in C-PCM water, in PySCF, 5 runs (2 to 11 atoms): 10 to 259 s each on 4 vCPUs (AMD EPYC).", "def2-TZVPD single points in PySCF, in four functionals in SMD water, and in ωB97M-V also in C-PCM and a vacuum, 5 runs (2 to 11 atoms): 29 to 150 s each on 4 vCPUs (AMD EPYC)."]}